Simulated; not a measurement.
{"formula": "VCo3", "space_group": "P6_3/mmc", "property": "an error bar on a formation energy", "method": {"name": "BEEF-vdW's ensemble, starting from the crystal as relaxed in r²SCAN", "program": "VASP 6.6.1", "settings": {"compare": "elements"}, "run_in": "BEEF-vdW", "as_run": ["Energies in BEEF-vdW, by VASP. Each spread is one standard deviation over its ensemble of functionals, with the structures and densities held.", "The crystal was relaxed again in BEEF-vdW, from its ground state's magnetic order, and its volume grew by 3.1%."], "by_quantity": ["formation energy: BEEF-vdW, with its ensemble's spread"], "in_general": "The crystal, its elements and competing phases are relaxed in BEEF-vdW, which has an ensemble of variants (Wellendorff et al., 2012). All variants are GGAs with the same dispersion, so their spread misses shared errors. Of our 124 nonmagnetic compounds, 65% had a measured enthalpy within one spread. BEEF-vdW's formation enthalpies averaged 0.18 eV per atom too shallow for insulators, 0.12 for carbides, nitrides and borides, and about right for intermetallics. VASP gives the energies, their parts, forces and stresses, and ASE makes the ensemble's members from the parts. Our own scripts step the structures to their minima, take differences between phases, and work out the members' spread and shares."}, "notes": ["Energies in BEEF-vdW, by VASP. Each spread is one standard deviation over its ensemble of functionals, with the structures and densities held.", "It wasn't set against any competing phase.", "All the ensemble's functionals are GGAs, so its spread leaves out what a U or exact exchange would do to d or f electrons with moments. Our 124 test compounds had no moments."], "structure": {"cell": {"a": 4.978, "c": 12.136}, "sites": [["V", "2b", 0, 0, 0.25], ["V", "4f", "1/3", "2/3", 0.089], ["Co", "6h", 0.5042, 0.0084, 0.25], ["Co", "12k", 0.1664, 0.3328, 0.5827]], "relaxed_in": "r²SCAN", "starting_structure": "a calculated one from the Materials Project"}, "values": {"formation_energy_in_BEEF-vdW_in_eV_per_atom": -0.124, "spread_of_the_formation_energy_over_BEEF-vdW's_ensemble_in_eV_per_atom": 0.044}, "notes_on_the_results": {"notes": ["The crystal was relaxed again in BEEF-vdW, from its ground state's magnetic order, and its volume grew by 3.1%.", "Formation energy: −0.124 eV per atom, with a spread of 0.044, from bcc V (space group Im-3m) and ferromagnetic hcp Co (space group P6_3/mmc)."], "on_the_method": {"uncertainty_of_the_calculation": {"formation energy": "0.04 eV per atom"}}}, "run_times": {"this_calculation": ["VASP, BEEF-vdW single point, 3 runs (24 atoms): from 4.8 min (32 k-points, spin-polarised, light settings) to 25 min (256 k-points, spin-polarised) on 32 vCPUs (AMD EPYC), summing to 45 min.", "The learned potential PET-OMat, finite-difference Hessian to precondition DFT's relaxation, 4 runs (24 atoms): 8 to 9 s each on 4 vCPUs, summing to 34 s.", "VASP, BEEF-vdW relaxation, 4 runs (24 atoms): from 50 min (108 k-points, spin-polarised, 4 steps) to 75 min (256 k-points, spin-polarised, 3 steps) on 32 vCPUs (AMD EPYC), summing to 3.9 h.", "VASP, BEEF-vdW single point with its error ensemble (24 atoms, 256 k-points, spin-polarised): 28 min on 32 vCPUs (AMD EPYC).", "VASP, BEEF-vdW single point with its error ensemble, 2 runs: 22 s (1 atom, 20×20×20 k-mesh) and 63 s (2 atoms, 5,733 k-points, spin-polarised) on 16 vCPUs (AMD EPYC).", "Together these used 162 vCPU-hours."]}}